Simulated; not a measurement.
{"property": "capture of carriers at a defect's level", "host": "wurtzite GaN", "formula": "GaN", "space_group": "P6_3mc", "defect": "Li on a site of Ga next to an interstitial F", "symbol": "Li_Ga–F_i", "level": "(-1/-2)", "series": ["Capture at the levels of Li_Ga–F_i in wurtzite GaN", "Capture at the (-1/-2) level of Li_Ga in wurtzite GaN, alone and with a neighbouring defect", "Capture at the (-1/-2) level of F_i in wurtzite GaN, alone and with a neighbouring defect"], "method": "Every value is calculated by DFT, and not measured, in our plane-wave PAW DFT code. Each is under its method's name: the screened hybrid HSE06; DD-r²SCAN, which is r²SCAN with a share of 1/ε∞ = 0.184 of unscreened exact exchange; the middle-range hybrid HISS; or plain r²SCAN, whose gap is too narrow. The cell has 156 sites, on r²SCAN's lattice, with one mean-value k-point and smooth cutoffs centred on 510 eV (HSE06 and HISS) and 570 eV (DD-r²SCAN and r²SCAN). Each charge's start came from a search of many sites, shapes and spins in r²SCAN and HSE06, on an earlier build. HSE06 relaxed those starts. To find two states that a downhill path joins, one charge's structure is then given the other charge and relaxed. Each method relaxed both states at those spins, and followed each along the line through the minima, with closed shells kept unpolarised. Lower electronic states were searched for at both minima's structures, and not at the other points. The points take a looser SCF tolerance than the default, which moved a test's energy by under 0.2 meV. Where the carrier leaves its orbital on the defect, the difference of the two curves is extended as a straight line. Levels have Kumagai and Oba's correction (Phys. Rev. B 89, 195205), and count from that method's own band edges. The ions beyond the cell are added, as a second vibration that a point charge displaces, to the relaxation energies, Huang–Rhys factors, light, barriers and cross-sections. Cross-sections follow Alkauskas, Yan and Van de Walle (Phys. Rev. B 90, 075202), on each method's anharmonic curves. All take HSE06's electron–phonon coupling with the bands within 26 meV of the edge, uncorrected for the cell's charge, and a point charge's Sommerfeld factor at HSE06's harmonic mean mass. That analysis is by our own code. There is no spin–orbit coupling, dispersion term, vibrational entropy or narrowing of the gap by vibrations.", "lab_check": {"result": "This kind missed most of the marks that were set before it was compared with measurements. Only its levels passed. The figures are HSE06's, mostly for Si, Ge and GaN, and no gate oxide or silicon nitride was checked.", "levels": "Passed in HSE06 and DD-r²SCAN, and missed in the other two. 55 of 57 were found, and missed by 0.13 eV on average (10% of the gap), and by up to 0.67. DD-r²SCAN's missed by 0.13, HISS's by 0.18 and r²SCAN's by 0.28. Differences within a host missed by 0.14 eV, which is 90% of their mean size, though those over 0.2 eV had the right sign in 93% of pairs. The only three in oxides (Ga₂O₃ and ZnO) were all about 0.4 eV too shallow (34 to 71% of their depth). HSE06's gaps of GaN and AlN are 8% too narrow, and the other hybrids' 5 to 16% too wide. Oxides' gaps may be further off.", "relaxation_energies": "Missed. 20 were too large by 0.17 eV on average (53% of the measured mean), as an offset and not a factor, and the other hybrids' were larger still. In GaN about 0.07 eV of that comes from how the measured ones are defined. Changes within a host were good to 28%, and those over 0.1 eV had the right sign in 96% of pairs. Ten phonon energies were 37% too low, largely as they leave out the ions beyond the cell.", "light": "Missed. All 16 energies were too low, by 0.45 eV on average (17%; DD-r²SCAN's missed by 12% and HISS's by 11%) and by up to 1.3 in ZnO, though changes over 0.2 eV within a host all had the right sign. Ten widths in GaN were within 11% on average, but their order was unreliable.", "cross_sections": "Missed badly. 30 of 44 got a value. The 16 that release under three times their relaxation energy were off by a median factor of 10, and by up to 10⁵. The other 14 were off by a median factor of about 6,000, and by up to 10¹⁰ or more, nearly all too low, as were all 7 at attractive centres.", "barriers": "Missed. The cross-sections' own had a value for only 11, which missed by 0.02 eV on average, or as much as their size. Of the 16 classical barriers on the curves, 8 were under 0.1 eV, and the rest were 0.12 to 2.3 eV. So a high barrier or a small cross-section here doesn't show that the real capture is slow."}, "known_error": "A random sample, of 69 levels of 25 defects, was repeated in HSE06 in a cell about twice as large, at one k-point. In gaps over 2 eV the levels moved by 0.3% of the gap on average, the relaxation energies by 1.5% of their mean and the barriers by 5% of theirs. In narrower gaps those were 1.3%, 7% and 27%, the last mostly in a few cases. Cross-sections typically moved under twofold, but at worst by over 10⁵ (in Ge). By the later, fuller set of those repeats, about one in nine distances between the minima, and one in seven Huang–Rhys factors, moved by 10% or more. Searching 26 crossings in all coordinates changed their barriers by about 20% of their mean, and lowered 5 by over 0.1 eV. In a small cell, VASP's HSE06 repeated 172 sums of the two relaxation energies to 0.3% of their mean in the wider gaps, and to 0.5% in the narrower. In one more it ended in another electronic state, and was 55% higher. A barrier that rests on an extended curve is rough. Searching 61 defects again, with three times the random moves, found a lower state at 7 of their 183 stable charges (4%).", "definitions": "Q is the mass-weighted distance along the straight line from the higher charge's minimum (x = 0) to the lower's (x = 1). A charge's relaxation energy is its energy at the other's structure above its own minimum. Its phonon energy is from the cell's curvature along Q about that minimum, and its Huang–Rhys factor counts the phonons in its relaxation. A barrier on the curves is the least classical energy at which the two states meet, with the carrier at its band's edge. Tunnelling or a crossing off the line can make a real activation energy far lower, and a repulsive centre's field adds to it. Marcus's is (released − λ)²/4λ, for the mean relaxation energy λ, where the two are within twofold. A capture is inverted if it releases more than the final charge's relaxation energy. Light's energies are vertical ones, between the level and that band's edge. They're given where they lie in the gap and both charges keep the carrier on the defect, and don't show that it glows. A width is at half height, for a Gaussian. It takes one vibration along the line for all those in the cell, and so is narrower than they would give wherever soft and stiff ones both take part. A cross-section is for direct capture by many phonons alone, into one final structure, and is the coefficient over √(3kT/m), with the density-of-states mass. It leaves out capture through excited or hydrogen-like states, other vibrations, Auger capture and light, so a real one can be far larger. The carrier is taken to be in its band, though many oxides trap holes by themselves. A host's atom between the sites, with an empty site beside it, has sometimes just swung aside by about 1 Å, with its bonds whole. A small v is a vacancy.", "notes_with_values_in_HSE06_unless_they_name_another_method": ["Some of these results are doubtful; see the notes after them."], "band_gap_eV": {"HSE06": 3.21, "DD-r²SCAN": 3.69, "HISS": 4.06, "r²SCAN": 2.36}, "level_above_valence_band_eV": {"HSE06": 2.16, "DD-r²SCAN": 2.12, "HISS": 2.46, "r²SCAN": 1.37}, "distance_between_the_minima_u½Å": {"HSE06": 5.93, "DD-r²SCAN": 6.03, "HISS": 6.05, "r²SCAN": 5.9}, "longest_move_of_an_atom_Å": {"HSE06": 1.22, "DD-r²SCAN": 1.25, "HISS": 1.27, "r²SCAN": 1.22}, "part_of_each_relaxation_energy_from_ions_beyond_the_cell_eV": 0.14, "states": [{"charge": -1, "net_spin_μB": 0, "structure_in_HSE06": "One F lies between the sites, with 1 N at 1.43 Å and 1 Li at 1.73 Å. One Li lies 0.71 Å from a 4-fold site of Ga, with 1 F at 1.73 Å, 4 N at 1.96 to 2.52 Å and 3 Ga at 2.67 to 2.72 Å. Those two atoms are 1.73 Å apart.", "relaxation_energy_eV": {"HSE06": 2.12, "DD-r²SCAN": 2.05, "HISS": 2.7, "r²SCAN": 1.3}, "phonon_energy_meV": {"HSE06": 27, "DD-r²SCAN": 27, "HISS": 29, "r²SCAN": 25}, "Huang_Rhys_factor": {"HSE06": 74.0, "DD-r²SCAN": 72.0, "HISS": 90.0, "r²SCAN": 48.0}}, {"charge": -2, "net_spin_μB": 1, "structure_in_HSE06": "One F lies between the sites, with 1 Li at 1.76 Å, 6 N at 2.18 to 2.76 Å and 4 Ga at 2.20 to 2.43 Å. One Li lies 0.38 Å from a 4-fold site of Ga, with 1 F at 1.76 Å and 3 N at 2.01 to 2.06 Å. Those two atoms are 1.76 Å apart.", "relaxation_is_a_rough_one_from_an_extended_curve_in": "HSE06, DD-r²SCAN, HISS and r²SCAN", "relaxation_energy_eV": {"HSE06": 4.16, "DD-r²SCAN": 4.36, "HISS": 4.83, "r²SCAN": 3.4}, "phonon_energy_meV": {"HSE06": 36, "DD-r²SCAN": 37, "HISS": 38, "r²SCAN": 36}, "Huang_Rhys_factor": {"HSE06": 110.0, "DD-r²SCAN": 110.0, "HISS": 130.0, "r²SCAN": 91.0}}], "electron_capture": {"reaction": "Li_Ga–F_i(-1) + e⁻ → Li_Ga–F_i(-2)", "centre": "repulsive", "energy_released_eV": {"HSE06": 1.05, "DD-r²SCAN": 1.57, "HISS": 1.6, "r²SCAN": 0.99}, "Marcus's_barrier_eV": {"HSE06": 0.35, "HISS": 0.31}, "absorbed_light_that_frees_the_carrier_eV": {"HSE06": 3.18, "DD-r²SCAN": 3.62, "r²SCAN": 2.3}, "no_cross_section": "No usable electron–phonon coupling was obtained."}, "hole_capture": {"reaction": "Li_Ga–F_i(-2) + h⁺ → Li_Ga–F_i(-1)", "centre": "attractive", "energy_released_eV": {"HSE06": 2.16, "DD-r²SCAN": 2.12, "HISS": 2.46, "r²SCAN": 1.37}, "barrier_on_the_curves_eV": {"HSE06": 0.0, "DD-r²SCAN": 0.01, "HISS": 0.03, "r²SCAN": 0.01}, "Marcus's_barrier_eV": {"HSE06": 0.08, "HISS": 0.11}, "emitted_light_eV": {"DD-r²SCAN": 0.07, "r²SCAN": 0.07}, "no_cross_section": "No usable electron–phonon coupling was obtained."}, "agreement_between_methods": {"the_level_lies": {"in the gap's upper half": "HSE06, DD-r²SCAN, HISS and r²SCAN"}, "the_lower_barrier_on_the_curves_is": {"the hole's": "HSE06, DD-r²SCAN, HISS and r²SCAN"}, "the_electron's_capture_is": {"not inverted": "HSE06, DD-r²SCAN, HISS and r²SCAN"}, "the_hole's_capture_is": {"inverted": "HSE06, DD-r²SCAN and r²SCAN", "not inverted": "HISS"}, "range_of_λ_among_the_hybrids_as_percent_of_its_mean": 19}, "atoms_in_HSE06": {"orbital_that_takes_the_carrier": "By Löwdin's projections at x = 0.5 and one k-point, which can make like atoms differ, it has 56% on N1 (mostly p) and 23% on F1 (mostly p), and 3% on the half of the atoms that is furthest from the defect.", "bonds_and_near_distances_that_change_most_Å_from_-1_to_-2": ["Ga6–F1 3.324 → 2.205", "Ga5–F1 3.032 → 2.203", "N1–F1 1.434 → 2.183", "Ga3–Li1 2.669 → 2.908", "Ga2–Li1 2.669 → 2.904", "Ga4–Li1 2.716 → 2.905"], "columns": "atom | place at x = 0, in Å from the defect's middle | move to x = 1, in Å | moments at x = 0 and 1, in μB | Bader charges likewise", "nearest_atoms": ["F1 | 0.15 0.09 0.85 | -0.29 1.18 -0.13 | 0.00 0.08 | -0.50 -0.84", "Li1 | -0.15 -0.09 -0.85 | 0.02 0.10 0.34 | 0.00 0.01 | 0.87 0.88", "N1 | -0.14 -0.08 2.24 | 0.00 -0.09 0.12 | 0.00 0.70 | -0.83 -1.24", "N2 | -0.14 -2.05 -0.87 | 0.01 0.07 0.08 | 0.00 0.01 | -1.73 -1.74", "N3 | -1.85 0.90 -0.87 | -0.10 0.00 -0.06 | 0.00 0.00 | -1.73 -1.73", "N4 | 1.60 0.92 -0.93 | 0.07 -0.03 -0.01 | 0.00 0.00 | -1.71 -1.73", "Ga1 | 1.56 0.90 2.59 | -0.08 -0.02 -0.11 | 0.00 0.02 | 1.71 1.72", "N5 | -0.14 -0.08 -3.37 | 0.00 0.01 -0.02 | 0.00 0.00 | -1.71 -1.70", "Ga2 | -0.14 -1.96 -2.76 | 0.00 0.05 0.06 | 0.00 0.00 | 1.67 1.67", "Ga3 | -1.76 0.86 -2.75 | 0.00 -0.01 -0.02 | 0.00 0.00 | 1.67 1.68", "Ga4 | 1.49 0.86 -2.79 | 0.00 -0.01 0.02 | 0.00 0.00 | 1.68 1.68", "Ga5 | 1.46 2.63 -0.17 | -0.04 -0.05 0.04 | 0.00 0.00 | 1.69 1.74", "Ga6 | -1.73 2.63 -0.17 | 0.03 -0.05 0.04 | 0.00 0.00 | 1.69 1.74", "N6 | -0.14 -1.93 4.46 | 0.00 -0.03 -0.01 | 0.00 0.06 | -1.69 -1.68"]}, "curves_in_HSE06": {"columns": "x | Q in u½Å | the cell's energy in eV above its own minimum, of Li_Ga–F_i(-1) | of Li_Ga–F_i(-2). Brackets mark a point that the curve leaves out, as one charge's electrons are changing their state there or before it, and a dash one that wasn't obtained.", "points": ["-0.93 | -5.50 | 2.732 | (4.475)", "-0.69 | -4.09 | 1.256 | (3.436)", "-0.44 | -2.63 | 0.482 | (2.675)", "-0.20 | -1.18 | 0.111 | (2.310)", "0.00 | 0.00 | 0.000 | (2.203)", "0.10 | 0.59 | 0.035 | (2.239)", "0.20 | 1.19 | 0.143 | (2.345)", "0.30 | 1.78 | 0.321 | 2.136", "0.40 | 2.37 | 0.554 | 1.613", "0.50 | 2.97 | 0.819 | 1.140", "0.60 | 3.56 | 1.093 | 0.743", "0.70 | 4.15 | 1.356 | 0.428", "0.80 | 4.75 | 1.594 | 0.196", "0.90 | 5.34 | 1.800 | 0.051", "1.00 | 5.93 | 1.980 | 0.000", "1.17 | 6.93 | 2.299 | 0.166", "1.31 | 7.79 | (2.770) | 0.637", "1.45 | 8.59 | (3.535) | 1.441", "1.58 | 9.35 | (4.684) | 2.644"]}, "host_crystal": {"primitive_cell_Å": ["3.1839 0.0000 0.0000", "-1.5920 2.7574 0.0000", "0.0000 0.0000 5.1846"], "supercell_matrix": [[3, -1, 1], [-2, -3, 2], [1, -2, -2]], "nearest_image_Å": 12.6, "means_over_directions_in_r²SCAN": {"optical_permittivity": 5.43, "static_permittivity": 9.95, "mean_longitudinal_optical_phonon_meV": 91}, "masses_of_one_band_and_valley_in_HSE06": {"electron": {"density_of_states": 0.2, "harmonic_mean": 0.2}, "hole": {"density_of_states": 1.4, "harmonic_mean": 0.51}}}, "notes_on_the_results": {"notes_with_values_in_HSE06_unless_they_name_another_method": ["At the other charge's structure Li_Ga–F_i(-1) has a lower electronic state than the one whose values are given: by 0.83 eV in HSE06 (net spin 2 μB), 1.05 eV in DD-r²SCAN (net spin 2 μB), 1.43 eV in HISS (net spin 2 μB) and 0.57 eV in r²SCAN (net spin 2 μB).", "When the lowest Li_Ga–F_i(-1) was given an electron, a carrier stayed spread over the cell as it relaxed.", "In HSE06, DD-r²SCAN, HISS and r²SCAN an atom moves by over 0.6 Å, so one straight vibration describes the change only roughly."]}, "run_times": ["HSE06 relaxation and search for lower electronic states in our DFT code, 4 runs (157 atoms): 22 to 29 s each on one H100.", "HSE06 in our DFT code: both charges' relaxations, the points of both curves, and the searches for lower electronic states (157 atoms): 260 s on one H100.", "HSE06 relaxation of the perfect supercell, and band edges in the primitive cell, in our DFT code (156 atoms): 16 s on one H200.", "DD-r²SCAN in our DFT code: both charges' relaxations, the points of both curves, and the searches for lower electronic states (157 atoms): 351 s on one H100.", "DD-r²SCAN relaxation of the perfect supercell, and band edges in the primitive cell, in our DFT code (156 atoms): 23 s on one H200.", "HISS in our DFT code: both charges' relaxations, the points of both curves, and the searches for lower electronic states (157 atoms): 397 s on one H100.", "HISS relaxation of the perfect supercell, and band edges in the primitive cell, in our DFT code (156 atoms): 27 s on one H200.", "r²SCAN in our DFT code: both charges' relaxations, the points of both curves, and the searches for lower electronic states (157 atoms): 1,584 s on 32 vCPUs (AMD EPYC 9755).", "r²SCAN relaxation of the perfect supercell, and band edges in the primitive cell, in our DFT code (156 atoms): 24 s on 32 vCPUs (AMD EPYC)."]}